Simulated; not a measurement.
{"material": "amorphous SiO₂/largely crystalline HfO₂ with an oxide layer of 75% Al and 25% Ho", "family": "dipole layers between amorphous silica and largely crystalline hafnia", "design": {"dopant": "Al", "codopant": "Ho", "share": 25}, "added_cations_1e14_per_cm2": {"Al": 5.44, "Ho": 1.81}, "method": "Learned potentials made this structure. NEP89 quenched the two films, and PET-MAD relaxed them, and then, with every mass set to 25 u, melted the middle of the stack at 5000 K, held it at 3200 K for 4.5 ps, cooled it to 1400 K in 9 ps and then to 100 K, and relaxed it. r²SCAN in our DFT code at 500 eV (PAW, Γ point, dipole correction) then relaxed it for up to 12 steps, towards 0.12 eV/Å. Atoms tagged 0 stayed where the potentials put them, and those tagged 2 moved as one body. The undoped stacks' and crystalline oxides' values were calculated beforehand in our DFT code, with the same PAW files. A threshold shift is the vacuum step of a blank, which is the same stack with a layer of HfO₂, less this stack's. The learned potential is poor for open 4f shells, so it melted Y in place of Ho, and only the DFT relaxation tells the two apart. There Ho is trivalent, with its 4f electrons held in the core, so their levels are left out of the gap.", "check_against_measurements": "This method missed its check: for six elements, differences between mean shifts were 0.32 V off, where 0.25 was allowed and predicting no change gives 0.44. That supports a large change's direction, and not its size. The other quantities are unchecked. Measured with Al alone, in other stacks: +40 mV for each 10¹⁴/cm² (Suarez-Segovia et al., IEEE Electron Device Letters), and +0.12 V for 0.56 nm of its oxide (Zheng et al., IEEE Transactions on Electron Devices, 2022). No measured shift was compared for Ho.", "limits": "There is no silicon channel, gate metal or fixed charge, and the layer was put at the interface by hand. The potentials have no explicit long-range electrostatics. PET-MAD's energies favour large dipoles more than r²SCAN's do, so it probably exaggerates differences between layers. The slab's free faces can set its gap. The melt's height is fixed by an assumed volume for each oxide, which the added thickness mostly repeats.", "note": "This is one small glass. Its step scatters from glass to glass by 0.6 to 1.2 V, depending on the layer, so only the mean of many is a prediction. A state's shares are as our DFT code divides it among the atoms, and another division would give other shares.", "caution": "Some of these results are doubtful; see the notes after them.", "zero_of_the_shifts": "The blank only adds HfO₂ to HfO₂, which should shift nothing, yet its vacuum step lies 0.26 ± 0.05 V from that of the stack with no layer, for an unknown cause. So the zero of these shifts is unsure by about that much, and those from the blank were mostly more negative than the measured ones.", "threshold_shift_of_all_cells_V": {"mean": 0.084, "standard_error": 0.072, "cells": 127, "mean_from_the_stack_with_no_layer": 0.348}, "r2SCAN": {"vacuum_step_hafnia_less_silica_eV": -1.406, "slab_gap_eV": 4.294, "highest_filled_state_shares": {"Si": 0.0, "O": 0.95, "Hf": 0.05, "Al": 0.0, "Ho": 0.0}, "lowest_empty_state_shares": {"Si": 0.0, "O": 0.38, "Hf": 0.62, "Al": 0.01, "Ho": 0.0}, "threshold_shift_V": -0.102, "largest_force_left_eV_per_angstrom": 0.106, "dopants": {"Al": {"effective_coordination_number": 4.04, "oxygen_bond_angstrom": 1.771, "share_of_its_oxygens_on_Si": 0.35, "share_of_its_oxygens_on_Hf": 0.6}, "Ho": {"effective_coordination_number": 5.36, "oxygen_bond_angstrom": 2.307, "share_of_its_oxygens_on_Si": 0.4, "share_of_its_oxygens_on_Hf": 0.7}}, "Si_O_Si_bridges": 43, "oxygens_on_one_Si": 10, "O_O_bonds": 0}, "structure_from_the_learned_potentials": {"cell_angstrom": [10.5, 10.5, 29.0], "elements": "Si O O O O O O Si O Si O O Si O Si Si O O O O O O O Si O Si Si Si O Si O O Si O Si O O O Si Si O O O O O O Si Si O O O O O O Si Si O O O O O Si Si O O O O Si O Si O Si O Hf Hf O Hf Hf Hf O O Hf Hf O O Hf Hf O Hf O O O O O O O Hf O Hf Hf O O O Hf O O O O O O Hf O O Hf O O O Hf O O O Hf O O O Hf O Hf O O O O O O O Hf Hf O Hf Hf O O O O O O O O Al Al O O Ho O O Al Al Al O O O O Ho Al", "tags": "00010101010100010110011010101001110000010110100111100011001011001011111012222121222122121121212221111221221122111111122222211221112121211221211111111111111111111111", "positions_angstrom": [[4.192, 7.309, 6.445], [10.113, 2.678, 7.121], [5.676, 0.878, 5.323], [4.176, 4.994, 12.378], [7.445, 2.252, 6.829], [4.529, 7.679, 13.235], [2.158, 2.069, 6.6], [5.823, 8.089, 12.314], [2.629, 6.923, 6.218], [1.204, 2.133, 14.372], [1.363, 6.406, 8.546], [4.735, 5.835, 9.844], [7.486, 5.762, 8.78], [6.693, 7.176, 8.667], [5.198, 10.013, 6.142], [8.385, 0.342, 9.977], [8.448, 8.192, 6.579], [8.799, 5.171, 12.584], [9.766, 7.67, 12.89], [10.499, 6.681, 6.178], [5.989, 3.708, 5.456], [1.428, 1.868, 10.981], [1.046, 7.761, 10.942], [3.377, 1.341, 7.396], [1.896, 6.934, 13.317], [1.363, 6.176, 6.918], [10.416, 1.807, 11.572], [5.959, 2.256, 6.206], [2.801, 1.901, 14.025], [1.162, 3.162, 7.282], [6.44, 9.789, 7.164], [9.547, 9.18, 17.945], [1.114, 6.336, 10.135], [9.613, 0.463, 11.063], [8.837, 1.728, 7.426], [5.156, 6.067, 6.086], [8.263, 9.516, 8.982], [6.666, 4.734, 7.826], [5.213, 7.354, 9.284], [9.091, 4.668, 11.085], [4.788, 8.552, 5.539], [4.969, 1.262, 12.55], [3.69, 3.288, 10.373], [4.737, 2.256, 7.306], [6.973, 0.538, 10.763], [1.644, 3.34, 8.837], [6.424, 5.077, 6.232], [6.458, 0.602, 12.29], [6.32, 9.568, 12.814], [4.376, 10.423, 14.808], [10.269, 5.526, 10.436], [8.926, 6.031, 8.096], [8.643, 1.626, 9.034], [3.774, 10.405, 6.812], [4.313, 1.353, 14.03], [8.55, 6.635, 13.262], [4.245, 7.67, 8.043], [7.83, 5.786, 5.731], [5.369, 8.187, 10.702], [1.404, 4.589, 6.595], [9.531, 3.112, 11.181], [0.854, 7.975, 12.572], [8.938, 6.659, 6.586], [8.978, 0.225, 6.814], [7.478, 1.467, 13.197], [2.813, 1.052, 8.893], [2.31, 5.479, 10.754], [2.448, 2.364, 9.839], [0.166, 1.792, 13.18], [3.805, 4.88, 10.808], [7.133, 7.165, 12.595], [8.029, 9.513, 7.372], [9.79, 1.131, 17.689], [9.548, 1.449, 23.25], [4.3, 9.283, 22.149], [0.802, 7.844, 23.673], [6.049, 1.448, 23.25], [2.481, 10.29, 19.489], [9.548, 6.699, 23.249], [4.384, 9.468, 19.99], [2.55, 8.166, 21.856], [7.798, 9.286, 22.152], [2.55, 6.695, 23.246], [3.237, 6.046, 15.221], [0.796, 5.403, 23.615], [0.799, 4.032, 22.147], [9.629, 5.036, 19.43], [7.794, 5.405, 23.622], [0.756, 7.857, 18.026], [0.661, 9.39, 19.963], [7.8, 2.598, 23.676], [1.171, 1.462, 19.515], [6.05, 2.918, 21.861], [7.649, 0.976, 15.948], [7.801, 7.847, 23.677], [4.299, 7.844, 23.675], [7.798, 4.035, 22.15], [9.614, 6.968, 19.018], [4.572, 7.952, 18.435], [7.838, 7.925, 18.265], [7.996, 9.307, 20.002], [2.55, 2.916, 21.855], [4.297, 2.594, 23.674], [5.931, 9.945, 16.244], [7.794, 0.156, 23.625], [9.537, 0.196, 21.665], [4.524, 8.462, 16.493], [5.404, 2.282, 14.96], [0.802, 2.594, 23.674], [2.545, 0.191, 21.664], [2.516, 3.052, 19.575], [7.605, 5.983, 17.557], [5.274, 1.062, 17.393], [5.743, 0.546, 19.476], [0.868, 4.188, 20.049], [6.143, 9.417, 18.232], [7.603, 8.78, 16.295], [0.8, 9.282, 22.148], [9.548, 8.17, 21.861], [6.045, 0.195, 21.664], [0.796, 0.153, 23.617], [4.299, 4.033, 22.148], [2.546, 5.441, 21.663], [7.65, 1.339, 19.198], [6.269, 3.484, 17.821], [6.05, 6.696, 23.249], [6.043, 5.444, 21.663], [6.005, 5.091, 19.264], [1.863, 3.056, 17.619], [1.096, 5.955, 17.465], [4.3, 0.153, 23.62], [9.515, 3.823, 17.893], [6.05, 8.169, 21.861], [4.285, 4.131, 19.954], [9.537, 5.445, 21.664], [8.163, 2.511, 17.529], [9.466, 0.089, 19.525], [9.549, 2.92, 21.861], [2.55, 1.446, 23.247], [1.952, 4.636, 16.297], [4.299, 5.402, 23.619], [0.845, 8.53, 16.147], [7.794, 4.36, 19.995], [2.171, 0.088, 17.581], [3.903, 1.473, 19.602], [6.233, 7.116, 19.386], [4.587, 6.0, 17.876], [7.764, 5.006, 10.185], [1.061, 1.449, 17.448], [3.514, 6.221, 13.395], [8.598, 6.405, 14.845], [3.894, 3.932, 16.455], [9.573, 9.954, 15.911], [6.03, 5.476, 15.241], [2.599, 8.177, 18.738], [4.66, 5.559, 16.172], [5.087, 2.7, 16.747], [7.241, 2.228, 14.715], [1.294, 9.352, 13.299], [7.933, 3.547, 15.642], [1.08, 3.687, 14.839], [0.739, 1.198, 15.622], [2.684, 8.715, 14.879], [7.629, 5.374, 15.85]]}, "structure_after_r2SCAN": {"cell_angstrom": [10.5, 10.5, 29.0], "elements": "Si O O O O O O Si O Si O O Si O Si Si O O O O O O O Si O Si Si Si O Si O O Si O Si O O O Si Si O O O O O O Si Si O O O O O O Si Si O O O O O Si Si O O O O Si O Si O Si O Hf Hf O Hf Hf Hf O O Hf Hf O O Hf Hf O Hf O O O O O O O Hf O Hf Hf O O O Hf O O O O O O Hf O O Hf O O O Hf O O O Hf O O O Hf O Hf O O O O O O O Hf Hf O Hf Hf O O O O O O O O Al Al O O Ho O O Al Al Al O O O O Ho Al", "tags": "00010101010100010110011010101001110000010110100111100011001011001011111012222121222122121121212221111221221122111111122222211221112121211221211111111111111111111111", "positions_angstrom": [[4.192, 7.309, 6.445], [10.113, 2.678, 7.121], [5.676, 0.878, 5.323], [4.151, 5.006, 12.352], [7.445, 2.252, 6.829], [4.479, 7.685, 13.18], [2.158, 2.069, 6.6], [5.78, 8.08, 12.287], [2.629, 6.923, 6.218], [1.103, 2.026, 14.209], [1.363, 6.406, 8.546], [4.731, 5.829, 9.823], [7.486, 5.762, 8.78], [6.693, 7.176, 8.667], [5.198, 10.013, 6.142], [8.321, 0.335, 9.938], [8.448, 8.192, 6.579], [8.787, 5.158, 12.533], [9.688, 7.69, 12.878], [10.499, 6.681, 6.178], [5.989, 3.708, 5.456], [1.357, 1.821, 10.926], [0.943, 7.774, 10.896], [3.377, 1.341, 7.396], [1.847, 7.044, 13.261], [1.363, 6.176, 6.918], [10.332, 1.768, 11.482], [5.959, 2.256, 6.206], [2.685, 1.863, 13.782], [1.162, 3.162, 7.282], [6.44, 9.789, 7.164], [9.41, 9.0, 17.657], [1.083, 6.341, 10.124], [9.517, 0.414, 11.042], [8.837, 1.728, 7.426], [5.156, 6.067, 6.086], [8.263, 9.516, 8.982], [6.666, 4.734, 7.826], [5.213, 7.354, 9.284], [9.073, 4.644, 11.043], [4.788, 8.552, 5.539], [4.82, 1.172, 12.316], [3.644, 3.291, 10.385], [4.737, 2.256, 7.306], [6.842, 0.465, 10.593], [1.644, 3.34, 8.837], [6.424, 5.077, 6.232], [6.336, 0.573, 12.112], [6.278, 9.578, 12.776], [4.205, 10.369, 14.594], [10.268, 5.484, 10.405], [8.926, 6.031, 8.096], [8.643, 1.626, 9.034], [3.774, 10.405, 6.812], [4.183, 1.284, 13.802], [8.503, 6.608, 13.211], [4.245, 7.67, 8.043], [7.83, 5.786, 5.731], [5.344, 8.201, 10.682], [1.404, 4.589, 6.595], [9.483, 3.089, 11.096], [0.758, 8.029, 12.514], [8.938, 6.659, 6.586], [8.978, 0.225, 6.814], [7.357, 1.51, 12.915], [2.813, 1.052, 8.893], [2.308, 5.543, 10.766], [2.422, 2.35, 9.839], [0.008, 1.722, 13.08], [3.786, 4.89, 10.788], [7.092, 7.164, 12.565], [8.029, 9.513, 7.372], [9.7, 0.93, 17.386], [9.464, 1.219, 22.925], [4.216, 9.053, 21.824], [0.717, 7.614, 23.349], [5.964, 1.218, 22.926], [2.408, 10.055, 19.166], [9.464, 6.469, 22.924], [4.308, 9.237, 19.671], [2.466, 7.936, 21.532], [7.713, 9.056, 21.828], [2.465, 6.465, 22.921], [3.117, 5.873, 15.068], [0.711, 5.173, 23.291], [0.715, 3.802, 21.823], [9.578, 4.84, 19.108], [7.71, 5.175, 23.298], [0.614, 7.673, 17.803], [0.571, 9.147, 19.631], [7.716, 2.368, 23.352], [1.086, 1.208, 19.183], [5.965, 2.688, 21.536], [7.558, 0.849, 15.651], [7.716, 7.617, 23.352], [4.214, 7.614, 23.35], [7.713, 3.805, 21.826], [9.458, 6.788, 18.758], [4.474, 7.746, 18.107], [7.722, 7.74, 17.973], [7.874, 9.111, 19.698], [2.465, 2.686, 21.531], [4.212, 2.364, 23.35], [5.847, 9.772, 15.924], [7.71, -0.074, 23.3], [9.453, -0.034, 21.341], [4.415, 8.327, 16.191], [5.306, 2.168, 14.717], [0.717, 2.364, 23.349], [2.46, -0.039, 21.339], [2.46, 2.83, 19.285], [7.453, 5.768, 17.335], [5.197, 0.858, 17.116], [5.678, 0.312, 19.17], [0.781, 3.936, 19.744], [6.062, 9.211, 17.902], [7.516, 8.635, 15.978], [0.715, 9.052, 21.824], [9.463, 7.94, 21.536], [5.96, -0.035, 21.34], [0.711, -0.077, 23.293], [4.214, 3.803, 21.823], [2.461, 5.211, 21.339], [7.576, 1.126, 18.912], [6.183, 3.276, 17.555], [5.965, 6.466, 22.925], [5.959, 5.214, 21.338], [5.951, 4.914, 18.972], [1.792, 2.844, 17.355], [0.952, 5.736, 17.353], [4.215, -0.077, 23.296], [9.459, 3.618, 17.586], [5.966, 7.939, 21.537], [4.203, 3.914, 19.636], [9.452, 5.215, 21.339], [8.08, 2.331, 17.254], [9.363, -0.109, 19.209], [9.464, 2.69, 21.536], [2.465, 1.216, 22.923], [1.849, 4.489, 16.124], [4.214, 5.172, 23.294], [0.684, 8.346, 15.932], [7.738, 4.141, 19.672], [2.118, -0.129, 17.253], [3.824, 1.238, 19.304], [6.122, 6.941, 19.11], [4.498, 5.799, 17.592], [7.738, 4.999, 10.175], [0.984, 1.246, 17.203], [3.431, 6.249, 13.308], [8.552, 6.31, 14.78], [3.795, 3.717, 16.227], [9.476, 9.786, 15.634], [5.94, 5.336, 14.977], [2.508, 7.972, 18.409], [4.569, 5.313, 15.908], [4.989, 2.496, 16.515], [7.14, 2.145, 14.471], [1.141, 9.428, 13.217], [7.853, 3.424, 15.407], [0.945, 3.569, 14.69], [0.703, 1.01, 15.402], [2.522, 8.794, 14.804], [7.517, 5.209, 15.627]]}, "notes_on_the_results": {"known_limit": "Where our DFT code holds a lanthanide's 4f shell in the core, it uses pslibrary's PAW files with an added f projector. That projector was set by agreement with VASP, so a repeat in VASP isn't wholly independent. "}, "run_times": ["melt and quench of 2 cells with the learned potential PET-MAD, 64 runs (164 atoms): 3,241 to 6,886 s each on 4 vCPUs (AMD EPYC, Intel Xeon).", "r²SCAN relaxation in our DFT code, 128 runs (164 atoms): 120 to 968 s each on 16 vCPUs (AMD EPYC, Intel Xeon).", "HSE06 single point in our DFT code, 4 runs (164 atoms): 566 to 756 s each on 16 vCPUs (AMD EPYC, Intel Xeon)."]}